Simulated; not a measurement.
{"formula": "HoCo2In", "space_group": "Pmma", "property": "electric field gradients and quadrupole couplings", "method": {"name": "r²SCAN", "program": "our DFT code", "known_error": "In our tests on 74 crystals, none a known magnet or with a U, 83 quadrupole couplings lay typically 10% from the measured ones, but small ones can be far off, and in four salts with nearly degenerate d orbitals Fe's Mössbauer splittings were mostly 1.6 to 3 times too large."}, "notes": ["The gradients are for atoms at rest. Vzz is the tensor's principal value of largest size. A coupling is the size of eQVzz/h, for the isotope's tabulated quadrupole moment Q (Stone, IAEA, INDC(NDS)-0833, 2021). A site's number counts its element's sites in the structure's order.", "Spin–orbit coupling is left out, which can move the gradients at and beside In. In our tests it moved some heavy elements' by next to nothing, and Bi's in Bi₂Se₃ by over half.", "The gradients are those of the magnetic state, whose order, uneven filling of the orbitals or slight distortion can give a site a gradient or an asymmetry that the structure's symmetry forbids. Where it makes a site's atoms differ, the largest is given. An NQR line leaves out the hyperfine field of that order, which would split it.", "In our tests on five metals of lanthanides with 4f in the core, each relaxed in both codes, our DFT code's and VASP's gradients at atoms other than the lanthanide and Pt differed by up to a quarter, and small ones and their asymmetries by more.", "Any hyperfine field from the 4f moments of Ho is left out.", "The remaining notes are on the crystal's structure and ground state.", "Ho is calculated as trivalent, with its 4f electrons held in the core, so their moment and levels are left out. Its PAW file is pslibrary's, regenerated with an added f projector that was set by agreement with VASP.", "r²SCAN puts the magnetic metals Cr, Fe and Co too low in energy beside many of their compounds, so one that has been made can seem unstable, most of all where that element is among its competing phases.", "r²SCAN can give a metal moments that are too large, or that the real one lacks, and can choose the wrong order."], "caution": "Some of these results are doubtful; see the notes after them.", "structure": {"cell": {"a": 4.958, "b": 3.982, "c": 7.231}, "sites": [["Ho", "2e", 0.25, 0, 0.2882], ["Co", "2b", 0, 0.5, 0], ["Co", "2e", 0.25, 0, 0.9161], ["In", "2f", 0.25, 0.5, 0.6461]], "relaxed_in": "r²SCAN", "starting_structure": "a calculated one from the Materials Project"}, "values": {"sites": {"Ho": {"Vzz_1e21_V_per_m2": null}, "Co1": {"Vzz_1e21_V_per_m2": 5.95, "asymmetry": 0.46, "isotope": "59Co", "quadrupole_coupling_size_MHz": 60.4, "highest_NQR_line_MHz": 12.7}, "Co2": {"Vzz_1e21_V_per_m2": -1.67, "asymmetry": 0.88, "isotope": "59Co", "quadrupole_coupling_size_MHz": 16.9, "highest_NQR_line_MHz": 3.33}, "In": {"Vzz_1e21_V_per_m2": 5.03, "asymmetry": 0.25, "Vzz_axis": "along a", "isotope": "115In", "quadrupole_coupling_size_MHz": 93.9, "highest_NQR_line_MHz": 15.6}}}, "ground_state": {"method": "r²SCAN", "program": "our DFT code", "energy_above_hull_meV_per_atom": 4, "magnetic_order_without_4f_moments": "antiferromagnetic", "kind_of_order_is_decided_in_this_method": false}, "notes_on_the_results": {"notes": ["In 10²¹ V/m², Vzz comes out as +9.38 (asymmetry 0.65) at Ho. That isn't given as a value, since the 4f electrons are frozen as a round shell, which leaves out their own gradient.", "By Löwdin's projections, In's p orbital along the axis of Vzz holds 0.79 electrons, and the two across it 0.87 each on average. These counts move charge from anions to cations, so they compare only between sites with like neighbours, and to about 0.03 electron. In our tests an imbalance of under 0.2 electron followed the gradient poorly.", "At Co1 and Co2, a coarser mesh of k-points may change the gradient by up to a quarter, or by 0.04 × 10²¹ V/m² where it is small.", "Where the asymmetry is near 1, Vzz's sign and axis say little.", "The remaining notes are on the crystal's structure and ground state.", "The magnetic order is undecided, since the lowest states are too close to rank with confidence."]}, "run_times": {"this_property": ["Our DFT code, r²SCAN single point with electric field gradients, 2 runs (16 atoms, spin-polarised): 37 s (330 k-points) and 59 s (648 k-points) on 16 vCPUs (AMD EPYC).", "Our DFT code, r²SCAN single point (16 atoms, 330 k-points, spin-polarised): 46 s on 16 vCPUs (AMD EPYC).", "Together these used 38 vCPU-minutes."]}}